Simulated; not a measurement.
{"formula": "RbIn5S8", "space_group": "C2/m", "property": "effective masses", "method": {"name": "r²SCAN without spin–orbit coupling or phonons, as the bare bands' conductivity masses, averaged over each edge's carriers at 300 K", "program": "The DFT code and BoltzTraP2 26.3.1", "known_error": "In our tests against HSE06 with spin–orbit coupling, r²SCAN's mean masses were 8% off for the electrons of 12 semiconductors and 13% off for the holes of nine, which were mostly too light."}, "notes": ["A carrier's mass is the harmonic mean over directions.", "The distance to the next band is the least at one k-point, among the states within 0.1 eV of the edge.", "Coordinates of k are in the reciprocal axes of the conventional cell.", "The remaining notes are on the crystal's structure and ground state.", "The gap in r²SCAN is typically 20 to 30% too narrow, by our tests."], "values": {"electron_mass_mₑ": 0.21, "electron_masses_by_direction_mₑ": {"at 17° from [101]": 0.26, "across that direction": 0.19}, "electron_density_of_states_mass_mₑ": 0.2, "effective_density_of_conduction_states_at_300_K_per_cm3": 2.3e+18, "conduction_bottom_at": "Γ", "distance_to_the_next_conduction_band_eV": 0.7, "hole_mass_mₑ": 1.2, "hole_masses_by_direction_mₑ": {"at 21° from c": 0.64, "along b": 1.5, "at 6° from [101]": 4.7}, "hole_density_of_states_mass_mₑ": 3.3, "effective_density_of_valence_states_at_300_K_per_cm3": 1.5e+20, "valence_top_at": "near k = (0.96, 0.24, −0.02)", "distance_to_the_next_valence_band_eV": 0.1}, "structure": {"cell": {"a": 19.122, "b": 3.883, "c": 9.346, "beta": 103.11}, "sites": [["Rb", "2a", 0, 0, 0], ["In", "2d", 0, 0.5, 0.5], ["In", "4i", 0.1484, 0, 0.4224], ["In", "4i", 0.2111, 0, 0.8389], ["S", "4i", 0.0837, 0, 0.6313], ["S", "4i", 0.2634, 0, 0.3469], ["S", "4i", 0.3345, 0, 0.0209], ["S", "4i", 0.4264, 0, 0.705]], "relaxed_in": "r²SCAN", "starting_structure": "a calculated one from the Materials Project"}, "ground_state": {"method": "r²SCAN", "program": "dft", "energy_above_hull_meV_per_atom": 0, "magnetic_order": "none"}, "run_times": {"this_property": ["r²SCAN single point with band energies, 6 runs (14 atoms, 24 k-points): from 8 s (bands at 60 k-points) to 25 s (bands at 286 k-points) on 16 vCPUs (AMD EPYC), summing to 1.7 min.", "r²SCAN single point with band energies (14 atoms, 24 k-points, bands at 1 k-point): 9 s on 4 vCPUs (AMD EPYC).", "BoltzTraP2, band interpolation and Boltzmann transport (14 atoms, 7 bands, 744 irreducible k-points): 52 s on 4 vCPUs (AMD EPYC).", "Together these used 32 vCPU-minutes."]}}